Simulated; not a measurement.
{"formula": "Ga3SiCN3", "space_group": "Pm", "property": "refractive index and optical absorption", "method": {"name": "r²SCAN by independent particles, moved to HSE06's gap, without excitons, local fields, phonons or spin–orbit coupling", "program": "dft", "known_error": "In our tests on 54 crystals with direct gaps over 1.2 eV, it missed the refractive index measured below the gap by 3% on average, while Abbe numbers were about a quarter too high, and absorption near the edge was often only half the measured."}, "notes": ["The onsets share the error of HSE06's gap. In our tests on 150 semiconductors to which it gave 1 to 4 eV, HSE06 missed the measured gap by 0.3 eV on average, and was up to about 1 eV too narrow in ionic ones.", "The remaining notes are on the crystal's structure and ground state.", "The gap in r²SCAN is typically 20 to 30% too narrow, by our tests."], "structure": {"cell": {"a": 5.141, "b": 3.145, "c": 5.457, "beta": 90.33}, "sites": [["Ga", "1a", 0, 0, 0], ["Ga", "1a", 0.4956, 0, 0.6673], ["Ga", "1b", 0.4999, 0.5, 0.1746], ["Si", "1b", 0.9971, 0.5, 0.5007], ["C", "1a", 0.8829, 0, 0.6503], ["N", "1a", 0.3805, 0, 0.0061], ["N", "1b", 0.3446, 0.5, 0.5006], ["N", "1b", 0.8839, 0.5, 0.1908]], "relaxed_in": "r²SCAN", "starting_structure": "a calculated one from the Open Quantum Materials Database"}, "values": {"refractive_index_at_long_wavelengths": 2.28, "electronic_permittivity": 5.18, "refractive_index_at_589_nm": 2.34, "refractive_index_at_589_nm_by_polarisation": {"along b": 2.32, "along c": 2.33, "along a": 2.36}, "birefringence_at_long_wavelengths": 0.037, "birefringence_at_589_nm": 0.042, "abbe_number": 30, "onset_of_direct_absorption_at_1_per_μm_eV": 4.0, "onset_above_band_gap_eV": 0.16, "onset_of_direct_absorption_at_10_per_μm_eV": 5.11, "direct_absorption_at_589_nm_per_μm": 0, "efficiency_of_an_ideal_solar_cell_0.5_μm_thick_by_direct_absorption_percent": 0.1}, "ground_state": {"method": "r²SCAN", "program": "dft", "energy_above_hull_meV_per_atom": 52, "magnetic_order": "none"}, "notes_on_the_results": {"notes": ["Every transition is moved up by 0.81 eV, which makes the least direct gap 3.85 eV, as in HSE06. That is also its band gap.", "The transition across r²SCAN's least direct gap, at Γ, is allowed: its Kane energy 2|p|²/m is 1.99 eV, as a mean over polarisations.", "Some polarisation reaches 1 per μm at 3.88 eV, and at 4.09 eV all of them do, a spread of 0.20 eV. The first polarisation lies along b and the last at 33° from a, 90° apart.", "Up to 11 eV, the mean ε₂, smoothed, has a peak of 9.0 at 8.7 eV."]}, "run_times": {"this_property": ["HSE06 single point with band energies (8 atoms, 54 k-points, bands at 4 k-points): 8 s on 16 vCPUs (AMD EPYC).", "r²SCAN single point with independent-particle optics, 2 runs (8 atoms, 180 k-points): 20 s (1 k-point for the optics, 13 empty bands) and 16 min (22 empty bands) on 4 vCPUs (Intel Xeon).", "Together these used 68 vCPU-minutes."]}}